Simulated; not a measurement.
{"formula": "Cs4CeSm3S8", "space_group": "R-3m", "property": "relaxed structure and formation energy", "method": {"name": "r²SCAN+rVV10", "program": "our DFT code", "known_error": "On compounds with a large volume per atom in our tests, it missed measured formation enthalpies by 0.06 eV per atom and volumes by 1.7% on average. Its competing phases and elements may have used any of our builds. Put on one zero, their energies agreed within 0.13 meV per atom in nine of ten, but about one magnetic run in fifty ended in another state."}, "notes": ["A learned potential took the relaxation's first steps, and DFT finished it. No distortion of lower symmetry was looked for, except any that an order of spins or orbitals brings, so the crystal may be unstable against one.", "The hull is built from a list of measured and predicted phases of these elements, in the same method. Most of those were relaxed by a learned potential and then loosely by DFT, which in a few left the potential's cell as it was.", "A label such as Cs1 counts that element's sites, in the structure's order.", "The formation energy is relative to bcc Cs, fcc Ce, rhombohedral Sm and orthorhombic S₈.", "Our list of phases has no other structure of this formula, so none was compared.", "Sm is calculated as trivalent, with its 4f electrons held in the core, so their moment and levels are left out. Its PAW file is pslibrary's, regenerated with an added f projector that was set by agreement with VASP.", "Holding 4f in the core leaves false steps in formation energy from one lanthanide to the next. The energy above the hull mostly cancels these steps. r²SCAN leaves the 4f electron of trivalent Ce at the Fermi level, which can make an insulator a metal. A partly filled 4f shell has several states in r²SCAN, and a calculation can end in one that is up to 0.1 eV per atom above the lowest. A frozen 4f shell overstates the lanthanides' contraction. In our r²SCAN tests against measured cells, insulators' volumes were typically 2% too large with Pr or Nd and 1 to 2% too small with Dy to Tm, against 0.5% too large with Y, La or Lu. Sm's empty 4f level may really lie below the conduction band, and narrow the gap.", "Beside the open 4f shell of trivalent Ce, Eu or Yb, the gap in r²SCAN+rVV10 usually opens at the 4f levels, and was 4 to 8 times too narrow in our tests on five oxides.", "r²SCAN+rVV10 can choose the wrong magnetic order, or give one to a crystal that really has none.", "The moment on Ce is the spin alone, without the orbital moment, which opposes the spin and is usually larger."], "caution": "Some of these results are doubtful; see the notes after them.", "structure": {"cell": {"a": 8.349, "c": 24.109}, "sites": [["Cs", "3a", 0, 0, 0], ["Cs", "9e", 0.5, 0, 0], ["Ce", "3b", 0, 0, 0.5], ["Sm", "9d", 0.5, 0, 0.5], ["S", "6c", 0, 0, 0.2287], ["S", "18h", 0.1645, 0.8355, 0.1044]], "relaxed_in": "r²SCAN+rVV10", "before_relaxation": {"source": "a calculated one from the Alexandria database", "space_group": "R-3m", "cell": {"a": 8.436, "c": 24.227}, "sites": [["Cs", "3a", 0, 0, 0], ["Cs", "9e", 0.5, 0, 0], ["Ce", "3b", 0, 0, 0.5], ["Sm", "9d", 0.5, 0, 0.5], ["S", "6c", 0, 0, 0.2282], ["S", "18h", 0.1654, 0.8346, 0.1051]]}}, "values": {"formation_energy_eV_per_atom": -2.148, "energy_above_hull_meV_per_atom": 4, "band_gap_eV": 0.52, "density_g_per_cm3": 4.72, "volume_Å3_per_atom": 30.32, "magnetic_order_without_the_4f_moments_of_Sm": "ferromagnetic", "kind_of_order_is_decided_in_this_method": false, "net_moment_without_the_4f_moments_of_Sm_μB_per_formula_unit": 1.0, "dimensions_of_bonding": 3, "is_polar": false, "nearest_neighbours_Å": {"Sm–S": 2.83, "Ce–S": 2.87, "Cs–S": 3.46}, "neighbours": {"Cs1": "6 S at 3.46 Å", "Cs2": "6 S (2 at 3.49 and 4 at 3.50 Å)", "Ce": "6 S at 2.87 Å [CeS₆ octahedron, angles 85 to 95°]", "Sm": "6 S (4 at 2.83 and 2 at 2.84 Å) [SmS₆ octahedron, angles 85 to 95°]", "S1": "3 Sm at 2.84 Å and 3 Cs at 3.49 Å", "S2": "2 Sm at 2.83 Å, 1 Ce at 2.87 Å and 3 Cs (1 at 3.46 and 2 at 3.50 Å)"}, "lowest_mixture_of_other_formulas": [{"formula": "CsSmS2", "space_group": "P6_3/mmc", "share_of_atoms": 0.75, "formation_energy_eV_per_atom": -2.157, "structure_is_by_analogy": true}, {"formula": "CsCeS2", "space_group": "P6_3/mmc", "share_of_atoms": 0.25, "formation_energy_eV_per_atom": -2.132, "structure_is_by_analogy": true}], "energy_above_that_mixture_meV_per_atom": 4}, "notes_on_the_results": {"notes": ["Another state ties with parallel spins, which are shown by convention.", "Through its 6 S, Ce shares edges with 6 Sm. Through its 6 S, Sm shares edges with 2 Ce and 4 Sm. That count leaves out Cs.", "The magnetic order is undecided, since the lowest states are too close to rank with confidence.", "Whether the band gap is direct is left open, since the calculated cell is nearly 4 copies of a smaller one, whose bands it folds together."]}, "run_times": {"relaxation_and_ground_state": ["The learned potential PET-OMat, first guess at the structure, which DFT may not use (16 atoms): 10 s on 4 vCPUs (AMD EPYC).", "Our DFT code, r²SCAN+rVV10 single point, 3 runs (16 atoms, 25 k-points): from 14 s (light settings) to 36 s (spin-polarised) on 4 vCPUs (Intel Xeon), summing to 71 s.", "Our DFT code, r²SCAN+rVV10 single point, 2 runs (32 atoms, 16 k-points, spin-polarised, light settings): 15 to 18 s each on 16 vCPUs (Intel Xeon).", "Our DFT code, r²SCAN+rVV10 relaxation (16 atoms, 50 k-points, spin-polarised, 4 steps): 1.8 min on 16 vCPUs (Intel Xeon).", "Our DFT code, r²SCAN+rVV10 single point, 4 runs (spin-polarised): from 29 s (16 atoms, 128 k-points) to 93 s (32 atoms, 54 k-points) on 16 vCPUs (Intel Xeon), summing to 3.3 min.", "Our DFT code, r²SCAN+rVV10 single point, 2 runs (16 atoms, spin-polarised, light settings): 61 s (32 k-points) and 65 s (36 k-points) on 4 vCPUs (Intel Xeon).", "Our DFT code, r²SCAN+rVV10 single point with band energies, 2 runs (16 atoms, 108 k-points, spin-polarised): 45 s (bands at 11 k-points) and 69 s (bands at 48 k-points) on 16 vCPUs (Intel Xeon).", "Together these used 2.2 vCPU-hours."]}}